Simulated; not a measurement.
{"series": "XPS lines: the O vacancy in a stack of amorphous HfO₂ on monolayer WS₂, by its depth at interface 1, monolayer WS₂ under amorphous HfO₂", "what_changes": "its depth. The atom with the hole differs too, as each member says", "about": "These values are gathered from the members' own records, and the series may have further members that aren't given here. A pair of members is compared in the methods that have both. The methods disagree on it if two put it in opposite orders, each by more than any stated margin, and it's otherwise too close to tell if one is within that margin. Signs are counted likewise. A percentage is null where the mean size is within the margin. Agreement between methods doesn't show that they're right.", "quantities": [{"quantity": "the change that the defect makes in an atom's Hf 4f binding energy, in eV, with the defect in charge +2", "methods_and_checks": ["XPS binding energies by ΔSCF in VASP 6.6.1, with plane waves to 420 eV and PAW potentials, in the screened hybrid HSE06, the meta-GGA r²SCAN and the GGA PBEsol, each self-consistent. A binding energy is the total energy with one core electron taken from one atom, less the ground state's, with the atoms held. The valence electrons relax about the hole. The hole is spherical and has no spin, and the other core electrons are frozen, so there are no multiplets, spin–orbit splittings, satellites or widths. The structures were relaxed beforehand in our DFT code's HSE06 with D3(BJ). The runs have the one k-point (¼, ¼, ¼). The electron leaves the cell, and the hole's periodic images are removed by this study's own solution of Komsa and Pasquarello's model, with the layers' calculated optical permittivities. That leaves a lone hole at its nearest interface, with the thick layer on each side going on for ever, and with any layer of under 8.5 Å between them as it is. No layer has free carriers. That model has 0.9 Å of vacuum on each side of the monolayer, which best fitted the calculated potential about holes in such stacks. The defect has the lowest form that a search found near its site, from starts that were built by rule or proposed by learned potentials. It's named as it was built, and its bonds show what it became. Only a few of the added and near atoms have a hole. Most near ones were picked for a bond to an added atom or for the largest change of their potential in our DFT code, so they aren't typical. Each charge has the spin that a search for lower electronic states found in our DFT code, and keeps it with the hole. Of the charges that stayed at the defect, those given are up to three that HSE06 has lowest as the Fermi level crosses the gap of monolayer WS₂, with the one at its top, and the neutral one of a bare O vacancy. None under −4 was tried, and those over +4 only for some impurities and added protons. The defect's own images are removed by that model too, with static permittivities, and its cell is lined up with the clean stack at the far atoms. Each binding energy is calculated as a difference from the same line in a gas. A shift uses no measured value. The valence edge of monolayer WS₂ is the lone sheet's, at the layer's middle in the clean stack, in each functional's own bands, and a crystal's includes spin–orbit coupling. Its distance from this cell's last filled level is our DFT code's, with r²SCAN's for PBEsol. A measurement from the Fermi level is higher by that level's height over the edge. Against measurements, this study's HSE06 values (r²SCAN's at metals) were off on average by 0.32 eV (28.4%) in 55 shifts of atoms at interfaces or defects (with the right sign in 50 of the 51 of 0.3 eV or more), 0.33 eV (12.1%) in 16 shifts between layers (with the right sign in 16 of the 16 of 0.3 eV or more) and 0.42 eV (42% of a typical shift of 1 eV) in 38 lines counted from another element's or from a metal's Fermi level. Our marks are 25% with nine right signs in ten for each of the first two groups, and 0.5 eV for the third. By those, the first misses. Without GeO₂'s values, whose miss led us to change Ge's PAW file, the first group was 0.29 eV (26.6%) off, and the first misses. 49 more measured values have no calculated one. A measured peak's assignment to a bonding is itself often inferred, and some were measured on another shell, as Ga's and Ge's 3d. As a test of the frozen core, HSE06's shifts between gas molecules were set against all-electron ΔSCF in PySCF: Hf 4f was, on average over 3 shifts, 0.29 eV (21%) too large. Each value is one atom's, in one small model, and atoms of one bonding differ by a few tenths of an eV in a glass. The core is frozen but for the hole."], "members": [{"member": "a vacancy of O (built at O160), 1.1 Å into the amorphous HfO₂ from interface 1: Hf69, 1.9 Å from the defect's centre, with bonds to six O", "note": "With the defect in charge +2, the defect has rebonded, and left the site at which it was built; O95 lies 1.6 Å from its own site in the clean stack.", "r²SCAN": 0.93}, {"member": "a vacancy of O (built at O160), 1.1 Å into the amorphous HfO₂ from interface 1: Hf75, 2.5 Å from the defect's centre, with bonds to six O", "note": "With the defect in charge +2, the defect has rebonded, and left the site at which it was built; O95 lies 1.6 Å from its own site in the clean stack.", "HSE06": 0.97, "r²SCAN": 0.9}, {"member": "a vacancy of O (built at O124), 2.1 Å into the amorphous HfO₂ from interface 1: Hf69, 2.5 Å from the defect's centre, with bonds to five O", "note": "With the defect in charge +2, 7 bonds beyond the defect's own atoms have formed or broken, so the changes include a rearrangement of the stack."}, {"member": "a vacancy of O (built at O166), 3.2 Å into the amorphous HfO₂ from interface 1: Hf83, 2.2 Å from the defect's centre, with bonds to five O", "HSE06": 0.85, "r²SCAN": 0.77, "PBEsol": 0.7}, {"member": "a vacancy of O (built at O129), 4.2 Å into the amorphous HfO₂ from interface 1: Hf86, 2.5 Å from the defect's centre, with bonds to six O", "HSE06": 0.85, "r²SCAN": 0.8}, {"member": "a vacancy of O (built at O172), 5.2 Å into the amorphous HfO₂ from interface 1: Hf54, 2.5 Å from the defect's centre, with bonds to five O", "note": "With the defect in charge +2, 22 bonds beyond the defect's own atoms have formed or broken, so the changes include a rearrangement of the stack."}, {"member": "a vacancy of O (built at O159), 6.2 Å into the amorphous HfO₂ from interface 1: Hf88, 2.4 Å from the defect's centre, with bonds to six O", "note": "With the defect in charge +2, 10 bonds beyond the defect's own atoms have formed or broken, so the changes include a rearrangement of the stack."}]}, {"quantity": "the change that the defect makes in an atom's O 1s binding energy, in eV, with the defect in charge +2", "methods_and_checks": ["XPS binding energies by ΔSCF in VASP 6.6.1, with plane waves to 420 eV and PAW potentials, in the screened hybrid HSE06, the meta-GGA r²SCAN and the GGA PBEsol, each self-consistent. A binding energy is the total energy with one core electron taken from one atom, less the ground state's, with the atoms held. The valence electrons relax about the hole. The hole is spherical and has no spin, and the other core electrons are frozen, so there are no multiplets, spin–orbit splittings, satellites or widths. The structures were relaxed beforehand in our DFT code's HSE06 with D3(BJ). The runs have the one k-point (¼, ¼, ¼). The electron leaves the cell, and the hole's periodic images are removed by this study's own solution of Komsa and Pasquarello's model, with the layers' calculated optical permittivities. That leaves a lone hole at its nearest interface, with the thick layer on each side going on for ever, and with any layer of under 8.5 Å between them as it is. No layer has free carriers. That model has 0.9 Å of vacuum on each side of the monolayer, which best fitted the calculated potential about holes in such stacks. The defect has the lowest form that a search found near its site, from starts that were built by rule or proposed by learned potentials. It's named as it was built, and its bonds show what it became. Only a few of the added and near atoms have a hole. Most near ones were picked for a bond to an added atom or for the largest change of their potential in our DFT code, so they aren't typical. Each charge has the spin that a search for lower electronic states found in our DFT code, and keeps it with the hole. Of the charges that stayed at the defect, those given are up to three that HSE06 has lowest as the Fermi level crosses the gap of monolayer WS₂, with the one at its top, and the neutral one of a bare O vacancy. None under −4 was tried, and those over +4 only for some impurities and added protons. The defect's own images are removed by that model too, with static permittivities, and its cell is lined up with the clean stack at the far atoms. Each binding energy is calculated as a difference from the same line in a gas, and put on an absolute scale by the measured O 1s at 539.9 eV in H₂O (as given in Huang, J. Chem. Theory Comput., 20, 7990, 2024). A shift uses no measured value. The valence edge of monolayer WS₂ is the lone sheet's, at the layer's middle in the clean stack, in each functional's own bands, and a crystal's includes spin–orbit coupling. Its distance from this cell's last filled level is our DFT code's, with r²SCAN's for PBEsol. A measurement from the Fermi level is higher by that level's height over the edge. Against measurements, this study's HSE06 values (r²SCAN's at metals) were off on average by 0.32 eV (28.4%) in 55 shifts of atoms at interfaces or defects (with the right sign in 50 of the 51 of 0.3 eV or more), 0.33 eV (12.1%) in 16 shifts between layers (with the right sign in 16 of the 16 of 0.3 eV or more) and 0.42 eV (42% of a typical shift of 1 eV) in 38 lines counted from another element's or from a metal's Fermi level. Our marks are 25% with nine right signs in ten for each of the first two groups, and 0.5 eV for the third. By those, the first misses. Without GeO₂'s values, whose miss led us to change Ge's PAW file, the first group was 0.29 eV (26.6%) off, and the first misses. 49 more measured values have no calculated one. A measured peak's assignment to a bonding is itself often inferred, and some were measured on another shell, as Ga's and Ge's 3d. Of the shifts in the first two groups, O's 12 were 0.50 eV (32.1%) off. As a test of the frozen core, HSE06's shifts between gas molecules were set against all-electron ΔSCF in PySCF: O 1s was, on average over 15 shifts, 0.02 eV (1%) off. Each value is one atom's, in one small model, and atoms of one bonding differ by a few tenths of an eV in a glass. The core is frozen but for the hole."], "members": [{"member": "a vacancy of O (built at O160), 1.1 Å into the amorphous HfO₂ from interface 1: O95, 1.1 Å from the defect's centre, with bonds to three Hf", "note": "With the defect in charge +2, the defect has rebonded, and left the site at which it was built; O95 lies 1.6 Å from its own site in the clean stack.", "HSE06": 1.14, "r²SCAN": 1.09}, {"member": "a vacancy of O (built at O124), 2.1 Å into the amorphous HfO₂ from interface 1: O129, 2.4 Å from the defect's centre, with bonds to three Hf", "note": "With the defect in charge +2, 7 bonds beyond the defect's own atoms have formed or broken, so the changes include a rearrangement of the stack.", "HSE06": 0.8}, {"member": "a vacancy of O (built at O124), 2.1 Å into the amorphous HfO₂ from interface 1: O157, 1.9 Å from the defect's centre, with bonds to three Hf", "note": "With the defect in charge +2, 7 bonds beyond the defect's own atoms have formed or broken, so the changes include a rearrangement of the stack.", "HSE06": 0.5}, {"member": "a vacancy of O (built at O124), 2.1 Å into the amorphous HfO₂ from interface 1: O166, 3.9 Å from the defect's centre, with bonds to three Hf", "note": "With the defect in charge +2, 7 bonds beyond the defect's own atoms have formed or broken, so the changes include a rearrangement of the stack."}, {"member": "a vacancy of O (built at O166), 3.2 Å into the amorphous HfO₂ from interface 1: O129, 2.2 Å from the defect's centre, with bonds to three Hf", "HSE06": 0.91, "PBEsol": 0.79}, {"member": "a vacancy of O (built at O166), 3.2 Å into the amorphous HfO₂ from interface 1: O160, 2.3 Å from the defect's centre, with bonds to two Hf", "HSE06": 1.03}, {"member": "a vacancy of O (built at O129), 4.2 Å into the amorphous HfO₂ from interface 1: O106, 4.6 Å from the defect's centre, with bonds to four Hf", "HSE06": 0.57, "r²SCAN": 0.55, "PBEsol": 0.51}, {"member": "a vacancy of O (built at O129), 4.2 Å into the amorphous HfO₂ from interface 1: O166, 1.8 Å from the defect's centre, with bonds to three Hf", "HSE06": 1.25, "r²SCAN": 1.2, "PBEsol": 1.13}, {"member": "a vacancy of O (built at O172), 5.2 Å into the amorphous HfO₂ from interface 1: O130, 4.4 Å from the defect's centre, with bonds to three Hf", "note": "With the defect in charge +2, 22 bonds beyond the defect's own atoms have formed or broken, so the changes include a rearrangement of the stack."}, {"member": "a vacancy of O (built at O172), 5.2 Å into the amorphous HfO₂ from interface 1: O169, 2.4 Å from the defect's centre, with bonds to four Hf", "note": "With the defect in charge +2, 22 bonds beyond the defect's own atoms have formed or broken, so the changes include a rearrangement of the stack."}, {"member": "a vacancy of O (built at O159), 6.2 Å into the amorphous HfO₂ from interface 1: O111, 4.2 Å from the defect's centre, with bonds to four Hf", "note": "With the defect in charge +2, 10 bonds beyond the defect's own atoms have formed or broken, so the changes include a rearrangement of the stack.", "HSE06": 0.9}, {"member": "a vacancy of O (built at O159), 6.2 Å into the amorphous HfO₂ from interface 1: O130, 3.5 Å from the defect's centre, with bonds to three Hf", "note": "With the defect in charge +2, 10 bonds beyond the defect's own atoms have formed or broken, so the changes include a rearrangement of the stack."}, {"member": "a vacancy of O (built at O159), 6.2 Å into the amorphous HfO₂ from interface 1: O186, 2.3 Å from the defect's centre, with bonds to three Hf", "note": "With the defect in charge +2, 10 bonds beyond the defect's own atoms have formed or broken, so the changes include a rearrangement of the stack."}]}, {"quantity": "the change that the defect makes in an atom's Hf 4f binding energy, in eV, with the defect in charge 0", "methods_and_checks": ["XPS binding energies by ΔSCF in VASP 6.6.1, with plane waves to 420 eV and PAW potentials, in the screened hybrid HSE06, the meta-GGA r²SCAN and the GGA PBEsol, each self-consistent. A binding energy is the total energy with one core electron taken from one atom, less the ground state's, with the atoms held. The valence electrons relax about the hole. The hole is spherical and has no spin, and the other core electrons are frozen, so there are no multiplets, spin–orbit splittings, satellites or widths. The structures were relaxed beforehand in our DFT code's HSE06 with D3(BJ). The runs have the one k-point (¼, ¼, ¼). The electron leaves the cell, and the hole's periodic images are removed by this study's own solution of Komsa and Pasquarello's model, with the layers' calculated optical permittivities. That leaves a lone hole at its nearest interface, with the thick layer on each side going on for ever, and with any layer of under 8.5 Å between them as it is. No layer has free carriers. That model has 0.9 Å of vacuum on each side of the monolayer, which best fitted the calculated potential about holes in such stacks. The defect has the lowest form that a search found near its site, from starts that were built by rule or proposed by learned potentials. It's named as it was built, and its bonds show what it became. Only a few of the added and near atoms have a hole. Most near ones were picked for a bond to an added atom or for the largest change of their potential in our DFT code, so they aren't typical. Each charge has the spin that a search for lower electronic states found in our DFT code, and keeps it with the hole. Of the charges that stayed at the defect, those given are up to three that HSE06 has lowest as the Fermi level crosses the gap of monolayer WS₂, with the one at its top, and the neutral one of a bare O vacancy. None under −4 was tried, and those over +4 only for some impurities and added protons. The defect's own images are removed by that model too, with static permittivities, and its cell is lined up with the clean stack at the far atoms. Each binding energy is calculated as a difference from the same line in a gas. A shift uses no measured value. The valence edge of monolayer WS₂ is the lone sheet's, at the layer's middle in the clean stack, in each functional's own bands, and a crystal's includes spin–orbit coupling. Its distance from this cell's last filled level is our DFT code's, with r²SCAN's for PBEsol. A measurement from the Fermi level is higher by that level's height over the edge. Against measurements, this study's HSE06 values (r²SCAN's at metals) were off on average by 0.32 eV (28.4%) in 55 shifts of atoms at interfaces or defects (with the right sign in 50 of the 51 of 0.3 eV or more), 0.33 eV (12.1%) in 16 shifts between layers (with the right sign in 16 of the 16 of 0.3 eV or more) and 0.42 eV (42% of a typical shift of 1 eV) in 38 lines counted from another element's or from a metal's Fermi level. Our marks are 25% with nine right signs in ten for each of the first two groups, and 0.5 eV for the third. By those, the first misses. Without GeO₂'s values, whose miss led us to change Ge's PAW file, the first group was 0.29 eV (26.6%) off, and the first misses. 49 more measured values have no calculated one. A measured peak's assignment to a bonding is itself often inferred, and some were measured on another shell, as Ga's and Ge's 3d. As a test of the frozen core, HSE06's shifts between gas molecules were set against all-electron ΔSCF in PySCF: Hf 4f was, on average over 3 shifts, 0.29 eV (21%) too large. Each value is one atom's, in one small model, and atoms of one bonding differ by a few tenths of an eV in a glass. The core is frozen but for the hole."], "members": [{"member": "a vacancy of O (built at O166), 3.2 Å into the amorphous HfO₂ from interface 1: Hf83, 1.9 Å from the defect's centre, with bonds to five O and one Hf", "HSE06": -0.49, "r²SCAN": -0.46, "PBEsol": -0.31}, {"member": "a vacancy of O (built at O129), 4.2 Å into the amorphous HfO₂ from interface 1: Hf86, 2.0 Å from the defect's centre, with bonds to five O and one Hf", "HSE06": -0.51, "r²SCAN": -0.49, "PBEsol": -0.34}, {"member": "a vacancy of O (built at O172), 5.2 Å into the amorphous HfO₂ from interface 1: Hf54, 2.3 Å from the defect's centre, with bonds to five O", "HSE06": -0.6, "r²SCAN": -0.58, "PBEsol": -0.52}, {"member": "a vacancy of O (built at O159), 6.2 Å into the amorphous HfO₂ from interface 1: Hf88, 2.1 Å from the defect's centre, with bonds to six O", "r²SCAN": -0.67, "PBEsol": -0.52}]}, {"quantity": "the change that the defect makes in an atom's O 1s binding energy, in eV, with the defect in charge 0", "methods_and_checks": ["XPS binding energies by ΔSCF in VASP 6.6.1, with plane waves to 420 eV and PAW potentials, in the screened hybrid HSE06, the meta-GGA r²SCAN and the GGA PBEsol, each self-consistent. A binding energy is the total energy with one core electron taken from one atom, less the ground state's, with the atoms held. The valence electrons relax about the hole. The hole is spherical and has no spin, and the other core electrons are frozen, so there are no multiplets, spin–orbit splittings, satellites or widths. The structures were relaxed beforehand in our DFT code's HSE06 with D3(BJ). The runs have the one k-point (¼, ¼, ¼). The electron leaves the cell, and the hole's periodic images are removed by this study's own solution of Komsa and Pasquarello's model, with the layers' calculated optical permittivities. That leaves a lone hole at its nearest interface, with the thick layer on each side going on for ever, and with any layer of under 8.5 Å between them as it is. No layer has free carriers. That model has 0.9 Å of vacuum on each side of the monolayer, which best fitted the calculated potential about holes in such stacks. The defect has the lowest form that a search found near its site, from starts that were built by rule or proposed by learned potentials. It's named as it was built, and its bonds show what it became. Only a few of the added and near atoms have a hole. Most near ones were picked for a bond to an added atom or for the largest change of their potential in our DFT code, so they aren't typical. Each charge has the spin that a search for lower electronic states found in our DFT code, and keeps it with the hole. Of the charges that stayed at the defect, those given are up to three that HSE06 has lowest as the Fermi level crosses the gap of monolayer WS₂, with the one at its top, and the neutral one of a bare O vacancy. None under −4 was tried, and those over +4 only for some impurities and added protons. The defect's own images are removed by that model too, with static permittivities, and its cell is lined up with the clean stack at the far atoms. Each binding energy is calculated as a difference from the same line in a gas, and put on an absolute scale by the measured O 1s at 539.9 eV in H₂O (as given in Huang, J. Chem. Theory Comput., 20, 7990, 2024). A shift uses no measured value. The valence edge of monolayer WS₂ is the lone sheet's, at the layer's middle in the clean stack, in each functional's own bands, and a crystal's includes spin–orbit coupling. Its distance from this cell's last filled level is our DFT code's, with r²SCAN's for PBEsol. A measurement from the Fermi level is higher by that level's height over the edge. Against measurements, this study's HSE06 values (r²SCAN's at metals) were off on average by 0.32 eV (28.4%) in 55 shifts of atoms at interfaces or defects (with the right sign in 50 of the 51 of 0.3 eV or more), 0.33 eV (12.1%) in 16 shifts between layers (with the right sign in 16 of the 16 of 0.3 eV or more) and 0.42 eV (42% of a typical shift of 1 eV) in 38 lines counted from another element's or from a metal's Fermi level. Our marks are 25% with nine right signs in ten for each of the first two groups, and 0.5 eV for the third. By those, the first misses. Without GeO₂'s values, whose miss led us to change Ge's PAW file, the first group was 0.29 eV (26.6%) off, and the first misses. 49 more measured values have no calculated one. A measured peak's assignment to a bonding is itself often inferred, and some were measured on another shell, as Ga's and Ge's 3d. Of the shifts in the first two groups, O's 12 were 0.50 eV (32.1%) off. As a test of the frozen core, HSE06's shifts between gas molecules were set against all-electron ΔSCF in PySCF: O 1s was, on average over 15 shifts, 0.02 eV (1%) off. Each value is one atom's, in one small model, and atoms of one bonding differ by a few tenths of an eV in a glass. The core is frozen but for the hole."], "members": [{"member": "a vacancy of O (built at O166), 3.2 Å into the amorphous HfO₂ from interface 1: O129, 2.5 Å from the defect's centre, with bonds to three Hf", "HSE06": 0.06, "r²SCAN": 0.06, "PBEsol": 0.06}, {"member": "a vacancy of O (built at O166), 3.2 Å into the amorphous HfO₂ from interface 1: O160, 2.5 Å from the defect's centre, with bonds to two Hf", "HSE06": -0.01, "r²SCAN": 0.0, "PBEsol": 0.02}, {"member": "a vacancy of O (built at O129), 4.2 Å into the amorphous HfO₂ from interface 1: O106, 5.0 Å from the defect's centre, with bonds to three Hf", "HSE06": 0.02, "r²SCAN": 0.01, "PBEsol": 0.01}, {"member": "a vacancy of O (built at O129), 4.2 Å into the amorphous HfO₂ from interface 1: O166, 2.1 Å from the defect's centre, with bonds to three Hf", "r²SCAN": 0.36, "PBEsol": 0.34}, {"member": "a vacancy of O (built at O172), 5.2 Å into the amorphous HfO₂ from interface 1: O130, 4.7 Å from the defect's centre, with bonds to two Hf", "HSE06": -0.02, "r²SCAN": -0.01, "PBEsol": -0.01}, {"member": "a vacancy of O (built at O172), 5.2 Å into the amorphous HfO₂ from interface 1: O169, 2.3 Å from the defect's centre, with bonds to four Hf", "HSE06": 0.04, "r²SCAN": 0.06, "PBEsol": 0.06}, {"member": "a vacancy of O (built at O159), 6.2 Å into the amorphous HfO₂ from interface 1: O111, 4.4 Å from the defect's centre, with bonds to three Hf", "HSE06": -0.04, "r²SCAN": -0.04, "PBEsol": -0.03}, {"member": "a vacancy of O (built at O159), 6.2 Å into the amorphous HfO₂ from interface 1: O130, 3.7 Å from the defect's centre, with bonds to two Hf", "HSE06": -0.1, "r²SCAN": -0.09, "PBEsol": -0.08}, {"member": "a vacancy of O (built at O159), 6.2 Å into the amorphous HfO₂ from interface 1: O186, 2.4 Å from the defect's centre, with bonds to four Hf", "HSE06": -0.03, "r²SCAN": -0.02, "PBEsol": -0.01}]}]}